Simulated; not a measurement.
{"reaction": "[Cu(C₂H₃N₃)(H₂O)₂]⁺ + C₂H₃N₃ ⇌ [Cu(C₂H₃N₃)₂(H₂O)]⁺ + H₂O", "what": "Binding of C₂H₃N₃, to give Cu(I) with 2 × 1,2,4-triazole, at a net charge of +1", "ligand": {"name": "1,2,4-triazole", "as_a_neutral_molecule": "C₂H₃N₃", "SMILES_without_its_movable_protons,_and_with_its_donors_numbered": "c1[n:3]c[n-:1][n:2]1"}, "about": "An equilibrium in water at 25 °C and infinite dilution, of the sort that decides what wet etches, cleans and polishes dissolve and keep in solution. A complex here has one central atom, and is given in its lowest form found, with whatever number of bound waters that has. Ions and ligands are crossed to fill series, so many of these species would really precipitate, polymerise or react further, or form too slowly to be seen, and none of that is considered.", "series": ["Binding of C₂H₃N₃, to give M(I) with 2 × 1,2,4-triazole, at a net charge of +1", "Binding of L, with a charge of 0, to give Cu(I) with 2 × L, at a net charge of +1", "Binding of C₂H₃N₃, to give Cu(I) with n × 1,2,4-triazole, at a net charge of +1"], "method": {"solvent": "There are two models of the water, both inside a continuum. The fuller one gives each solute 12 explicit outer waters, beyond any that are bound to its centre. The other has no outer waters. The continuum has no hydrogen bonds, and hydrates small or highly charged ions too weakly, so without outer waters a reaction that neutralises charge is often too favourable by many powers of ten.", "structures": "The learned potential OrbMol-v2, with a cheap continuum and corrections from DFT, searched the number of bound waters, the donors, the protons' places, the shape and the conformation. The lowest forms were then relaxed in B3LYP-D4 by PySCF, in C-PCM water with SMD's radii, with def2-SVP on H to F, def2-TZVP on heavier atoms (less the main groups' f functions), and diffuse functions on N, chalcogens and halogens. They were ranked by their free energy in ωB97M-V, the main method, less 8 kJ/mol for each bound water, which is our estimate of its gain from outer waters. The lowest was given outer waters, as were any close second and any likely form with one or two more bound waters, which may last only among outer ones. The lowest of those was then taken, by that method and the potential's vibrations, or by DFT's own where those were in doubt. It's used in every method. The model with no outer waters uses the form from which that cluster was begun, which needn't be its own lowest. Except under its clusters, a species is described below as it is with no outer waters.", "outer_waters": "The learned potential searched about 250 arrangements of the outer waters on that form, and B3LYP-D4 relaxed the whole of the likeliest cluster in which the solute keeps its protons and ligands. Its vibrations are from one-sided differences of DFT's forces, less the potential's estimate of their anharmonic error. A solute X has the chemical potential of X(H₂O)₁₂, less that of (H₂O)₁₂ at a twelfth of the liquid's concentration. One minimum so stands for the liquid's many arrangements. Bound waters may come off as it relaxes, which leaves more than 12 outer ones, and those further ones are subtracted at water's own chemical potential. The solute's conformation isn't searched again among the waters, so it may keep an inner hydrogen bond that they would really open. A free ligand, or an ion with only water's ligands, usually has the mean of two or three independent searches. Any CCSD(T) value with outer waters is ωB97M-V's, plus what CCSD(T) changes in the reaction without them, in which each proton is for this counted as H₃O⁺ less H₂O. There is none if a species has another form among the waters.", "free_energies": "All methods share the terms for nuclear motion: a rigid rotor with B3LYP-D4's unscaled harmonic vibrations, from differences of its forces, with Grimme's free-rotor entropy for modes under about 100 cm⁻¹. Small imaginary wavenumbers, which waters' nearly free turns often give, count as real. The terms include the spin's multiplicity and the symmetry number, which for a complex and its clusters is that of its donors on the nearest ideal polyhedron, halved if it's chiral and its ligand isn't. A linear complex has the whole molecule's, if that is larger. Other forms, conformers and orbital degeneracy aren't counted. Solutes are at 1 mol/L, and water is the pure liquid.", "energies": "Final energies are single points by PySCF, in the def2-TZVPD basis with density fitting, in SMD's continuum of water at 25 °C, with SMD18's radii for Br and I and at least 2 Å for each metal. Elements past Kr have def2's scalar-relativistic core potentials, and there is no other relativity, no spin–orbit coupling and no counterpoise correction. The second continuum is C-PCM, with 1.2 times the van der Waals radii (1.32 Å for H, and at least 2.4 Å for metals) and no surface tensions. The values in a vacuum are on the same structures. There most ions with two or more negative charges don't bind their last electrons, which only the basis holds in. CCSD(T) is a composite estimate of its basis limit in a vacuum, with ωB97M-V's solvation energy added: Hartree–Fock in quadruple zeta, MP2's correlation extrapolated from triple and quadruple zeta (both by PySCF), and Psi4's DLPNO-CCSD(T) less its local MP2 in triple zeta, with its normal cut-offs, but for a tight one on pairs and looser ones on triples. The bases are jun-cc-pV(n+d)Z for H, B to F and Al to Cl, cc-pwCVnZ for the d block, and aug-cc-pwCVnZ less its highest diffuse shell for the heavier p block, with core potentials from Cu on. The d block's outer cores and the heavier p block's d shells are correlated, and other cores are frozen. On 14 small reactions of ours, the local approximation was 0.014 eV (0.6% of their mean size) from canonical CCSD(T) on average, and at most 0.04 eV (3%), and bound every complex a little too weakly.", "water": "With outer waters, a water molecule's chemical potential is the step from (H₂O)₁₂ to (H₂O)₁₃, by the means of about 16 searches of each. Without them, it's that of one molecule in the continuum, at 55.34 mol/L.", "properties": "Charges, spins and Wiberg's bond orders are of ωB97M-V's orbitals in SMD, in intrinsic atomic orbitals that are built on the free atoms' Hartree–Fock orbitals. The frontier levels are that calculation's too, where the lowest empty one is often a diffuse state, and the dipole is about the centre of mass.", "tests": "Of 464 species that were searched again with twice the starts, 13 came out over 14 kJ/mol lower with outer waters, which is 2.5 powers of ten in a constant, and 13 as much higher. The largest fall was 25 kJ/mol. Of 925 searches of outer waters on ions that had several, 1 ended over 25 kJ/mol above their middle one, or the lower of two. Such a stray is left out, but wouldn't be noticed in a complex with a ligand, which nearly always has only one. In 189 reactions with no outer waters, ωB97M-V/def2-QZVPPD was 2.9 kJ/mol from the main method on average (4.2% of their free energies' mean size). In 189 reactions with no outer waters, ωB97M-V by Psi4 was 0.9 kJ/mol from the main method on average (1.3% of their free energies' mean size).", "runs": "The runs below include those on rival forms, whose warnings needn't apply to the forms that are used."}, "doubts": ["Some of these results are doubtful; see the notes after them."], "results": [{"model": "with 12 outer waters", "equation": "[Cu(C₂H₃N₃)(H₂O)₂]⁺ + C₂H₃N₃ ⇌ [Cu(C₂H₃N₃)₂(H₂O)]⁺ + H₂O", "known_error": "Against 553 binding constants that were measured, or follow from measured constants, ωB97M-V's values with 12 outer waters were 2.5 powers of ten off on average (50% of their mean size), with a mean error of +1.8. The other methods' average misses were: PBE0-D3(BJ) 3.3, r²SCAN-D4 2.9, CCSD(T) 2.5 (on 131). Between like-charged cases that differ only in the ion or the ligand, the 2741 changes were off by 67% of their measured mean size, and 92% of the 1754 of a power of ten or more had the right sign. Within one oxidation state, the 2708 changes were off by 67% of their measured mean size, and 92% of the 1736 of a power of ten or more had the right sign. The check of ωB97M-V, whose marks were 2 powers of ten, 50% and 85%, was missed. For the 270 with a ligand that we class, like this one, as binding by one donor, the mean error was +0.3, with a standard deviation of 1.9. For the 8 with this case's charges, the mean error was +0.3, with a standard deviation of 1.5. For the 5 with this ion, the mean error was −1.1, with a standard deviation of 1.3. Too few have this ligand to give an error for those.", "scatter": "Independent searches of one solute's outer waters scatter by about 6 kJ/mol, which here is a standard deviation of about 1.5 in the value.", "log₁₀ K of binding": {"ωB97M-V": 3.4, "PBE0-D3(BJ)": 4.8, "r²SCAN-D4": 3.9}, "agreement": "The 3 methods agree in sign, and span 1.4, or 41% of ωB97M-V's value. They share the structures and the model of the water, whose errors aren't in that spread."}, {"model": "with no outer waters", "equation": "[Cu(C₂H₃N₃)(H₂O)₂]⁺ + C₂H₃N₃ ⇌ [Cu(C₂H₃N₃)₂]⁺ + 2 H₂O", "known_error": "Against 553 binding constants that were measured, or follow from measured constants, ωB97M-V's values with no outer waters were 9.3 powers of ten off on average (185% of their mean size), with a mean error of +9.3. The other methods' average misses were: PBE0-D3(BJ) 10.0, r²SCAN-D4 10.1, LC-ωPBE-D3(BJ) 10.4, CCSD(T) 9.1 (on 188). Between like-charged cases that differ only in the ion or the ligand, the 2741 changes were off by 121% of their measured mean size, and 93% of the 1754 of a power of ten or more had the right sign. Within one oxidation state, the 2708 changes were off by 120% of their measured mean size, and 93% of the 1736 of a power of ten or more had the right sign. The check of ωB97M-V, whose marks were 2 powers of ten, 50% and 85%, was missed. For the 270 with a ligand that we class, like this one, as binding by one donor, the mean error was +6.9, with a standard deviation of 5.1. For the 8 with this case's charges, the mean error was +3.2, with a standard deviation of 1.3. For the 5 with this ion, the mean error was +1.9, with a standard deviation of 2.8. Too few have this ligand to give an error for those.", "log₁₀ K of binding": {"ωB97M-V": 4.5, "PBE0-D3(BJ)": 5.6, "r²SCAN-D4": 4.8, "LC-ωPBE-D3(BJ)": 6.2, "CCSD(T)": 6.8}, "agreement": "The 5 methods agree in sign, and span 2.3, or 51% of ωB97M-V's value. They share the structures and the model of the water, whose errors aren't in that spread.", "in_another_continuum": {"ωB97M-V in C-PCM": 5.0}}], "free_energy's_parts_kJ_per_mol": {"ωB97M-V energy in a vacuum": -48.9, "ωB97M-V SMD solvation": 25.4, "B3LYP-D4 nuclear motion, with spin and symmetry": -2.1, "total with no outer waters": -25.6, "ωB97M-V change to the model with outer waters": 6.2, "total with 12 outer waters": -19.4}, "species": [{"species": "[Cu(C₂H₃N₃)(H₂O)₂]⁺", "spin": "singlet", "coordination_number": 3, "shape": "distorted T-shaped", "opposite_each_other": ["H₂O and ring N (like atom 3) of C₂H₃N₃"], "bonds_to_the_centre": [{"donor": "ring N (like atom 3) of C₂H₃N₃", "B3LYP-D4_lengths_Å": [1.914], "ωB97M-V_bond_orders": [0.26]}, {"donor": "H₂O", "B3LYP-D4_lengths_Å": [1.984, 2.273], "ωB97M-V_bond_orders": [0.16, 0.06]}], "ωB97M-V_charges_e": {"Cu": 0.73, "C₂H₃N₃": 0.14, "H₂O, on average": 0.07}, "the_ligands'_movable_protons_are_on": {"ring N (like atom 1)": 1}, "most_positive_proton": {"on": "O", "ωB97M-V_charge_e": 0.441, "B3LYP-D4_bond_length_Å": 0.971}, "ωB97M-V_levels_eV": {"highest filled": -8.934, "lowest empty": 0.54}, "ωB97M-V_dipole_D": 7.06, "ωB97M-V_SMD_solvation_energy_kJ_per_mol": -284.6, "CCSD_T1_diagnostic": 0.0161, "B3LYP-D4_zero_point_energy_kJ_per_mol": 288.2, "symmetry_number": 1, "searched": {"relaxations by the learned potential": 528, "constitutions ranked by DFT": 44, "forms that DFT began to relax": 13}, "other_forms": [{"form": "[Cu(C₂H₃N₃)(H₂O)₂]⁺", "spin": "singlet", "shape": "T-shaped", "donors": {"ring N (like atom 1) of C₂H₃N₃": 1, "H₂O": 2}, "the_ligands'_movable_protons_are_on": {"ring N (like atom 3)": 1}, "free_energy_above_it_with_no_outer_waters_kJ_per_mol": {"ωB97M-V": 5.3, "PBE0-D3(BJ)": 4.5, "r²SCAN-D4": 3.4, "LC-ωPBE-D3(BJ)": 6.1}}, {"form": "[Cu(C₂H₃N₃)(H₂O)]⁺", "spin": "singlet", "shape": "linear", "donors": {"ring N (like atom 3) of C₂H₃N₃": 1, "H₂O": 1}, "the_ligands'_movable_protons_are_on": {"ring N (like atom 1)": 1}, "free_energy_above_it_with_no_outer_waters_kJ_per_mol": {"ωB97M-V": -1.8, "PBE0-D3(BJ)": -2.9, "r²SCAN-D4": 2.4, "LC-ωPBE-D3(BJ)": -3.9}}], "forms_compared_with_outer_waters": {"about": "Each is from its own search, and as DFT left it. Their free energies are by ωB97M-V and the learned potential's vibrations, and are unsure by about 10 kJ/mol. ", "forms": [{"form": "[Cu(C₂H₃N₃)(H₂O)₂]⁺", "spin": "singlet", "shape": "T-shaped", "donors": {"ring N (like atom 3) of C₂H₃N₃": 1, "H₂O": 2}, "the_ligands'_movable_protons_are_on": {"ring N (like atom 1)": 1}, "free_energy_kJ_per_mol": 0}, {"form": "[Cu(C₂H₃N₃)(H₂O)₂]⁺", "spin": "singlet", "shape": "T-shaped", "donors": {"ring N (like atom 1) of C₂H₃N₃": 1, "H₂O": 2}, "the_ligands'_movable_protons_are_on": {"ring N (like atom 3)": 1}, "free_energy_kJ_per_mol": 22}, {"form": "[Cu(C₂H₃N₃)(H₂O)₃]⁺", "spin": "singlet", "shape": "tetrahedral", "donors": {"ring N (like atom 3) of C₂H₃N₃": 1, "H₂O": 3}, "the_ligands'_movable_protons_are_on": {"ring N (like atom 1)": 1}, "free_energy_kJ_per_mol": 29}]}, "its_clusters_with_outer_waters": [{"hydrogen_bonds_given_to_the_outer_waters": 5, "hydrogen_bonds_taken_from_them": 2, "ωB97M-V_charge_on_them_e": 0.25, "B3LYP-D4_bonds_to_the_centre_Å": {"ring N (like atom 3) of C₂H₃N₃": [1.904], "H₂O": [1.93, 2.374]}, "ωB97M-V_chemical_potential_less_that_with_no_outer_waters_kJ_per_mol": 7.3}]}, {"species": "C₂H₃N₃", "spin": "singlet", "the_ligands'_movable_protons_are_on": {"ring N (like atom 1)": 1}, "most_positive_proton": {"on": "N", "ωB97M-V_charge_e": 0.378, "B3LYP-D4_bond_length_Å": 1.02}, "ωB97M-V_most_negative_donor's_charge_e": -0.51, "ωB97M-V_levels_eV": {"highest filled": -10.079, "lowest empty": 1.347}, "ωB97M-V_dipole_D": 4.02, "ωB97M-V_SMD_solvation_energy_kJ_per_mol": -46.5, "CCSD_T1_diagnostic": 0.0138, "B3LYP-D4_zero_point_energy_kJ_per_mol": 157.5, "symmetry_number": 1, "searched": {"relaxations by the learned potential": 132, "constitutions ranked by DFT": 2, "forms that DFT began to relax": 2}, "its_clusters_with_outer_waters": [{"hydrogen_bonds_given_to_the_outer_waters": 1, "hydrogen_bonds_taken_from_them": 3, "ωB97M-V_charge_on_them_e": -0.1, "ωB97M-V_chemical_potential_less_that_with_no_outer_waters_kJ_per_mol": 20.5}, {"hydrogen_bonds_given_to_the_outer_waters": 1, "hydrogen_bonds_taken_from_them": 3, "ωB97M-V_charge_on_them_e": -0.1, "ωB97M-V_chemical_potential_less_that_with_no_outer_waters_kJ_per_mol": 21.4}, {"hydrogen_bonds_given_to_the_outer_waters": 1, "hydrogen_bonds_taken_from_them": 2, "ωB97M-V_charge_on_them_e": -0.1, "ωB97M-V_chemical_potential_less_that_with_no_outer_waters_kJ_per_mol": 20.8}]}, {"species": "[Cu(C₂H₃N₃)₂]⁺", "spin": "singlet", "coordination_number": 2, "shape": "linear", "bonds_to_the_centre": [{"donor": "ring N (like atom 3) of C₂H₃N₃", "B3LYP-D4_lengths_Å": [1.894, 1.894], "ωB97M-V_bond_orders": [0.27, 0.27]}], "ωB97M-V_charges_e": {"Cu": 0.7, "C₂H₃N₃, on average": 0.15}, "the_ligands'_movable_protons_are_on": {"ring N (like atom 1)": 2}, "most_positive_proton": {"on": "N", "ωB97M-V_charge_e": 0.391, "B3LYP-D4_bond_length_Å": 1.021}, "ωB97M-V_levels_eV": {"highest filled": -9.615, "lowest empty": 0.879}, "ωB97M-V_dipole_D": 5.13, "ωB97M-V_SMD_solvation_energy_kJ_per_mol": -244.2, "CCSD_T1_diagnostic": 0.0163, "B3LYP-D4_zero_point_energy_kJ_per_mol": 326.2, "symmetry_number": 2, "searched": {"relaxations by the learned potential": 792, "constitutions ranked by DFT": 55, "forms that DFT began to relax": 11}, "other_forms": [{"form": "[Cu(C₂H₃N₃)₂]⁺", "spin": "singlet", "shape": "linear", "donors": {"ring N (like atom 3) of C₂H₃N₃": 1, "ring N (like atom 1) of C₂H₃N₃": 1}, "the_ligands'_movable_protons_are_on": {"ring N (like atom 1)": 1, "ring N (like atom 3)": 1}, "free_energy_above_it_with_no_outer_waters_kJ_per_mol": {"ωB97M-V": 3.9, "PBE0-D3(BJ)": 4.5, "r²SCAN-D4": 2.8, "LC-ωPBE-D3(BJ)": 4.7}}, {"form": "[Cu(C₂H₃N₃)₂]⁺", "spin": "singlet", "shape": "linear", "donors": {"ring N (like atom 3) of C₂H₃N₃": 1, "ring N (like atom 1) of C₂H₃N₃": 1}, "the_ligands'_movable_protons_are_on": {"ring N (like atom 1)": 2}, "free_energy_above_it_with_no_outer_waters_kJ_per_mol": {"ωB97M-V": 8.3, "PBE0-D3(BJ)": 7.4, "r²SCAN-D4": 6.8, "LC-ωPBE-D3(BJ)": 8.4}}], "B3LYP-D4_harmonic_wavenumbers_cm⁻¹": "8i 39 40 139 142 207 223 226 362 648 650 668 670 700 702 899 903 907 908 984 985 1028 1030 1084 1085 1166 1166 1196 1196 1290 1291 1325 1326 1426 1426 1518 1518 1575 1576 3280 3280 3289 3289 3581 3581", "B3LYP-D4_atoms_Å": "Cu 0.000 0.000 0.000; C -2.484 -1.023 1.199; N -1.762 -0.691 0.083; C -2.581 -0.963 -0.938; N -3.724 -1.431 -0.438; N -3.685 -1.478 0.911; H -2.107 -0.922 2.215; H -2.375 -0.836 -1.999; C 2.897 0.024 -0.293; N 1.760 0.695 -0.082; C 2.155 2.000 0.061; N 3.457 2.152 -0.050; N 3.903 0.897 -0.272; H 3.009 -1.046 -0.455; H 1.466 2.823 0.246; H 4.897 0.705 -0.399; H -4.552 -1.732 -0.954", "forms_compared_with_outer_waters": {"about": "Each is from its own search, and as DFT left it. Their free energies are by ωB97M-V and the learned potential's vibrations, and are unsure by about 10 kJ/mol. ", "forms": [{"form": "[Cu(C₂H₃N₃)₂(H₂O)]⁺", "spin": "singlet", "shape": "T-shaped", "donors": {"ring N (like atom 3) of C₂H₃N₃": 2, "H₂O": 1}, "the_ligands'_movable_protons_are_on": {"ring N (like atom 1)": 2}, "free_energy_kJ_per_mol": 0}, {"form": "[Cu(C₂H₃N₃)₂]⁺", "spin": "singlet", "shape": "linear", "donors": {"ring N (like atom 3) of C₂H₃N₃": 2}, "the_ligands'_movable_protons_are_on": {"ring N (like atom 1)": 2}, "free_energy_kJ_per_mol": 1}, {"form": "[Cu(C₂H₃N₃)₂]⁺", "spin": "singlet", "shape": "linear", "donors": {"ring N (like atom 3) of C₂H₃N₃": 1, "ring N (like atom 1) of C₂H₃N₃": 1}, "the_ligands'_movable_protons_are_on": {"ring N (like atom 1)": 1, "ring N (like atom 3)": 1}, "free_energy_kJ_per_mol": 10}]}, "its_clusters_with_outer_waters": [{"its_form_in_this_cluster": {"form": "[Cu(C₂H₃N₃)₂(H₂O)]⁺", "spin": "singlet", "shape": "T-shaped", "donors": {"ring N (like atom 3) of C₂H₃N₃": 2, "H₂O": 1}, "the_ligands'_movable_protons_are_on": {"ring N (like atom 1)": 2}}, "hydrogen_bonds_given_to_the_outer_waters": 3, "hydrogen_bonds_taken_from_them": 2, "ωB97M-V_charge_on_them_e": 0.11, "B3LYP-D4_bonds_to_the_centre_Å": {"ring N (like atom 3) of C₂H₃N₃": [1.921, 1.922], "H₂O": [2.366]}, "ωB97M-V_chemical_potential_less_that_with_no_outer_waters_kJ_per_mol": 16.4}], "the_first_cluster's_B3LYP-D4_atoms_Å": "Cu 0.000 0.000 0.000; C -2.916 0.575 0.184; N -1.897 -0.305 -0.041; C -2.514 -1.473 -0.262; N -3.828 -1.292 -0.169; N -4.101 0.000 0.114; H -2.772 1.632 0.398; H -2.040 -2.426 -0.479; C 2.924 0.232 0.065; N 1.728 0.830 0.134; C 2.024 2.149 0.320; N 3.322 2.372 0.367; N 3.876 1.151 0.205; H 3.111 -0.830 -0.080; H 1.276 2.933 0.421; H 4.923 1.027 0.198; H -4.602 -2.004 -0.257; O 0.723 -2.234 -0.292; H 0.387 -2.757 0.478; H 0.271 -2.609 -1.062; O -0.123 -3.665 1.885; H 0.212 -3.270 2.704; H -1.101 -3.729 2.013; O -3.679 -4.816 -0.268; H -4.476 -4.277 -0.476; H -3.050 -4.618 -0.978; O -2.880 -3.849 2.151; H -3.153 -4.165 1.249; H -3.133 -2.913 2.175; O -6.836 0.442 0.290; H -5.844 0.418 0.229; H -7.088 1.374 0.208; O -5.846 -3.116 -0.387; H -6.514 -2.618 -0.917; H -6.267 -3.262 0.504; O 4.927 4.646 0.740; H 4.318 3.872 0.631; H 4.653 5.069 1.568; O -5.075 -4.809 3.570; H -5.000 -4.543 4.498; H -4.239 -4.503 3.146; O -7.403 -0.813 2.689; H -7.206 -0.315 1.859; H -6.794 -0.449 3.349; O -7.668 -1.425 -1.574; H -7.452 -1.120 -2.468; H -7.422 -0.676 -0.980; O 6.600 0.917 0.251; H 6.984 0.695 -0.611; H 6.943 1.825 0.464; O -6.978 -3.474 2.038; H -6.325 -3.898 2.642; H -7.091 -2.548 2.356; O 7.386 3.453 0.857; H 7.730 3.524 1.760; H 6.519 3.935 0.870"}], "notes_on_the_results": {"doubts": ["[Cu(C₂H₃N₃)(H₂O)₂]⁺: In a cluster with outer waters: It has an imaginary wavenumber of 102i cm⁻¹, which was counted as real, so it may not be a minimum."]}, "run_times": ["a search by a learned potential (OrbMol-v2, with a cheap continuum), with single points by B3LYP-D4 in C-PCM water in PySCF, 3 runs (3 to 18 atoms): 18 to 392 s each on 8 vCPUs (AMD EPYC).", "relaxation of the likeliest forms by B3LYP-D4 in C-PCM water, in PySCF, 7 runs (12 to 23 atoms): 63 to 897 s each on 8 vCPUs (AMD EPYC, Intel Xeon).", "a search by a learned potential (OrbMol-v2, with a cheap continuum), with single points and forces by B3LYP-D4 in C-PCM water in PySCF, 2 runs (18 atoms): 287 to 352 s each on 8 vCPUs (AMD EPYC, Intel Xeon).", "relaxation of the likeliest forms by B3LYP-D4 in C-PCM water, in PySCF, 2 runs (3 to 8 atoms): 17 to 44 s each on 4 vCPUs (AMD EPYC).", "vibrations by B3LYP-D4 in C-PCM water, in PySCF, 3 runs (3 to 12 atoms): 5 to 260 s each on 4 vCPUs (AMD EPYC).", "def2-TZVPD single points in PySCF, in four functionals in SMD water, and in ωB97M-V also in C-PCM and a vacuum, 11 runs (3 to 18 atoms): 11 to 480 s each on 4 vCPUs (AMD EPYC).", "vibrations by B3LYP-D4 in C-PCM water, in PySCF, 5 runs (15 to 17 atoms): 146 to 313 s each on 16 vCPUs (AMD EPYC, Intel Xeon).", "a search for forms with more bound waters by a learned potential (OrbMol-v2, with a cheap continuum), with single points by B3LYP-D4 in C-PCM water in PySCF, 2 runs (18 to 23 atoms): 53 to 124 s each on 8 vCPUs (Intel Xeon).", "a search of outer waters by a learned potential (OrbMol-v2, with a cheap continuum), 9 runs (44 to 56 atoms): 593 to 1,191 s each on 32 vCPUs (AMD EPYC, Intel Xeon).", "relaxation with outer waters by B3LYP-D4 in C-PCM water, in PySCF, 9 runs (44 to 56 atoms): 395 to 1,418 s each on 16 vCPUs (AMD EPYC, Intel Xeon).", "def2-TZVPD single points in PySCF, in three functionals in SMD water, 6 runs (44 to 54 atoms): 509 to 1,684 s each on 16 vCPUs (AMD EPYC, Intel Xeon).", "vibrations with outer waters by B3LYP-D4 in C-PCM water, in PySCF, 8 runs (44 to 56 atoms): 1,163 to 2,633 s each on 32 vCPUs (AMD EPYC, Intel Xeon).", "a search by a learned potential (OrbMol-v2, with a cheap continuum), with single points by B3LYP-D4 in C-PCM water in PySCF (23 atoms): 575 s on 16 vCPUs (AMD EPYC).", "a search by a learned potential (OrbMol-v2, with a cheap continuum), with single points and forces by B3LYP-D4 in C-PCM water in PySCF, 2 runs (23 atoms): 516 to 652 s each on 16 vCPUs (AMD EPYC).", "def2-TZVPD single points in PySCF, in three functionals in SMD water, 3 runs (53 to 56 atoms): 727 to 898 s each on 32 vCPUs (AMD EPYC, Intel Xeon)."]}